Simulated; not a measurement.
{"material": "amorphous SiO₂/largely crystalline HfO₂ with an oxide layer of 50% Mo and 50% Ta", "family": "dipole layers between amorphous silica and largely crystalline hafnia", "design": {"dopant": "Mo", "codopant": "Ta", "share": 50}, "added_cations_1e14_per_cm2": {"Mo": 3.63, "Ta": 3.63}, "method": "Learned potentials made this structure. NEP89 quenched the two films, and PET-MAD relaxed them, and then, with every mass set to 25 u, melted the middle of the stack at 5000 K, held it at 3200 K for 4.5 ps, cooled it to 1400 K in 9 ps and then to 100 K, and relaxed it. r²SCAN at 500 eV (PAW, Γ point, dipole correction) then relaxed it for up to 12 steps, towards 0.12 eV/Å. Atoms tagged 0 stayed where the potentials put them, and those tagged 2 moved as one body. The undoped stacks' and crystalline oxides' values were calculated beforehand in the DFT code, with the same PAW files. A threshold shift is the vacuum step of a blank, which is the same stack with a layer of HfO₂, less this stack's.", "check_against_measurements": "This method missed its check: for six elements, differences between mean shifts were 0.32 V off, where 0.25 was allowed and predicting no change gives 0.44. That supports a large change's direction, and not its size. The other quantities are unchecked. No measured shift was compared for Mo.", "limits": "There is no silicon channel, gate metal or fixed charge, and the layer was put at the interface by hand. The potentials have no explicit long-range electrostatics. PET-MAD's energies favour large dipoles more than r²SCAN's do, so it probably exaggerates differences between layers. The slab's free faces can set its gap. The melt's height is fixed by an assumed volume for each oxide, which the added thickness mostly repeats.", "note": "This is one small glass. Its step scatters from glass to glass by 0.6 to 1.2 V, depending on the layer, so only the mean of many is a prediction. A state's shares are as the DFT code divides it among the atoms, and another division would give other shares.", "zero_of_the_shifts": "The blank only adds HfO₂ to HfO₂, which should shift nothing, yet its vacuum step lies 0.26 ± 0.05 V from that of the stack with no layer, for an unknown cause. So the zero of these shifts is unsure by about that much, and those from the blank were mostly more negative than the measured ones.", "threshold_shift_of_all_cells_V": {"mean": -0.344, "standard_error": 0.074, "cells": 125, "mean_from_the_stack_with_no_layer": -0.078}, "r2SCAN": {"vacuum_step_hafnia_less_silica_eV": -0.269, "slab_gap_eV": 2.275, "highest_filled_state_shares": {"O": 0.95, "Si": 0.0, "Hf": 0.05, "Ta": 0.0, "Mo": 0.0}, "lowest_empty_state_shares": {"O": 0.4, "Si": 0.01, "Hf": 0.0, "Ta": 0.01, "Mo": 0.58}, "threshold_shift_V": -1.556, "largest_force_left_eV_per_angstrom": 0.118, "dopants": {"Mo": {"effective_coordination_number": 3.71, "oxygen_bond_angstrom": 1.766, "share_of_its_oxygens_on_Si": 0.2, "share_of_its_oxygens_on_Hf": 0.2}, "Ta": {"effective_coordination_number": 4.63, "oxygen_bond_angstrom": 1.9, "share_of_its_oxygens_on_Si": 0.19, "share_of_its_oxygens_on_Hf": 0.56}}, "Si_O_Si_bridges": 45, "oxygens_on_one_Si": 6, "O_O_bonds": 0}, "structure_from_the_learned_potentials": {"cell_angstrom": [10.5, 10.5, 30.0], "elements": "O Si O O O O O O Si Si O O O Si O O O Si O O Si O O O Si Si O Si Si Si Si O O O O O O Si Si O Si O Si O O O O O Si Si O O O Si O O O Si O O Si O Si O O Si Si O O O O O Hf O O O Hf O O O O O O O O O Hf O Hf O O O O O O O Hf O O O O O Hf O Hf O O O Hf O Hf Hf Hf O O O Hf O Hf Hf O O O Hf Hf O Hf O Hf O O Hf O O O Hf O Hf Hf Hf O Hf O O O O O Ta O Ta O O O Mo Mo Ta Mo O O O O O Mo Ta O O O O O O O O O O", "tags": "110000110001111101010001101100011000100010010101110001001001010101101000212111222211222212122122111221111212222212121111211221222122111112122111111111111111111111111111111111", "positions_angstrom": [[6.527, 2.592, 13.33], [0.834, 1.059, 9.233], [7.84, 9.416, 5.596], [8.157, 5.403, 7.385], [1.144, 0.239, 5.842], [3.814, 4.537, 5.583], [7.247, 8.844, 9.992], [6.873, 0.95, 9.586], [5.002, 1.686, 6.118], [2.759, 5.348, 6.546], [5.724, 2.92, 5.372], [4.907, 0.342, 12.833], [4.918, 9.938, 10.236], [4.742, 9.592, 11.821], [6.742, 4.4, 11.485], [5.873, 8.472, 12.198], [7.448, 3.324, 8.894], [8.167, 5.176, 11.219], [1.737, 1.59, 7.965], [3.185, 9.141, 11.916], [8.158, 5.497, 5.758], [0.932, 2.723, 5.644], [3.029, 6.828, 5.964], [9.028, 4.979, 9.866], [10.04, 8.496, 11.717], [9.995, 9.21, 8.648], [9.992, 8.473, 10.095], [0.915, 2.18, 12.045], [6.322, 9.556, 6.162], [4.019, 7.942, 6.58], [8.679, 4.283, 8.435], [5.234, 5.671, 9.937], [7.76, 6.705, 11.405], [1.177, 5.092, 6.444], [6.14, 9.698, 7.78], [0.122, 8.522, 5.6], [2.176, 1.128, 12.256], [4.744, 5.787, 8.442], [5.435, 4.437, 5.827], [9.903, 0.354, 8.698], [5.248, 4.339, 10.87], [5.652, 0.36, 5.502], [0.051, 3.935, 6.222], [4.058, 4.519, 11.903], [9.838, 3.474, 7.617], [5.125, 2.982, 10.007], [8.956, 8.503, 7.636], [1.762, 10.444, 10.001], [1.975, 10.156, 11.581], [6.216, 2.3, 9.0], [4.578, 7.365, 8.016], [5.369, 8.294, 5.748], [9.338, 4.465, 5.268], [7.318, 8.244, 11.496], [8.583, 6.984, 5.357], [2.973, 9.179, 6.489], [0.468, 2.108, 10.451], [1.333, 9.26, 6.446], [5.412, 1.902, 7.663], [1.56, 3.635, 12.316], [9.041, 8.372, 6.014], [2.8, 9.422, 17.37], [1.845, 1.586, 6.345], [8.569, 8.944, 12.26], [5.596, 4.886, 7.389], [2.914, 4.212, 13.002], [6.28, 9.963, 9.351], [3.397, 1.702, 5.935], [3.607, 3.173, 14.017], [3.217, 5.222, 8.128], [0.969, 8.95, 8.003], [6.674, 5.241, 5.128], [6.488, 7.79, 24.446], [2.662, 2.25, 17.378], [10.445, 6.051, 24.819], [5.433, 9.532, 16.932], [1.657, 0.678, 16.832], [9.363, 2.547, 21.2], [2.387, 9.547, 24.866], [5.192, 9.539, 24.815], [2.705, 4.292, 23.042], [10.486, 4.303, 22.856], [8.054, 9.641, 17.617], [1.696, 7.782, 19.293], [2.387, 6.042, 24.86], [7.961, 0.793, 23.055], [6.487, 0.79, 24.442], [7.633, 9.544, 24.872], [0.305, 4.26, 20.693], [10.492, 0.794, 22.859], [4.14, 9.517, 21.234], [10.437, 2.554, 24.81], [2.711, 0.792, 23.051], [1.407, 6.007, 21.02], [5.242, 7.784, 22.857], [7.964, 7.797, 23.061], [2.773, 9.527, 19.548], [3.163, 6.628, 17.305], [8.072, 0.413, 15.271], [5.234, 4.289, 22.849], [2.381, 2.546, 24.861], [3.931, 0.809, 19.342], [5.281, 0.842, 20.79], [9.327, 9.456, 21.192], [2.894, 2.744, 19.248], [10.494, 7.808, 22.866], [5.572, 1.453, 15.597], [7.958, 4.298, 23.049], [3.825, 6.041, 23.332], [7.628, 2.544, 24.861], [9.076, 6.047, 23.345], [1.237, 4.296, 24.439], [2.845, 6.08, 19.438], [5.24, 0.786, 22.854], [1.376, 9.591, 21.057], [5.19, 6.035, 24.811], [5.515, 7.803, 20.708], [9.041, 0.713, 19.418], [0.328, 7.749, 20.794], [8.122, 5.964, 19.535], [5.186, 2.542, 24.808], [9.366, 6.028, 21.182], [6.626, 6.027, 21.0], [1.243, 7.797, 24.449], [1.238, 0.796, 24.444], [4.112, 6.115, 21.122], [3.827, 9.543, 23.338], [7.633, 6.04, 24.87], [9.071, 2.547, 23.336], [6.635, 9.811, 20.477], [10.443, 9.555, 24.83], [3.822, 2.543, 23.331], [4.103, 2.613, 21.195], [2.949, 0.622, 15.135], [6.612, 2.403, 20.78], [8.11, 2.623, 19.454], [1.011, 7.669, 15.023], [6.483, 4.291, 24.437], [0.159, 0.753, 20.679], [9.08, 9.547, 23.35], [2.712, 7.795, 23.054], [5.507, 4.296, 20.7], [1.361, 2.427, 20.638], [1.667, 4.434, 19.121], [7.931, 7.781, 15.133], [6.957, 1.607, 18.029], [10.492, 7.056, 12.341], [8.249, 9.294, 19.444], [8.917, 4.464, 12.483], [4.301, 1.424, 14.294], [10.122, 5.403, 14.747], [4.178, 4.347, 19.2], [9.471, 7.79, 19.263], [7.68, 3.772, 13.765], [7.264, 6.486, 15.986], [6.785, 0.306, 16.719], [3.991, 8.114, 16.766], [0.435, 10.214, 15.289], [10.275, 1.785, 13.124], [8.281, 6.036, 17.338], [9.408, 4.235, 19.244], [1.243, 0.365, 18.854], [0.747, 6.408, 13.968], [9.814, 1.072, 14.922], [4.237, 7.942, 19.189], [0.616, 9.572, 12.214], [6.848, 5.116, 14.675], [2.43, 5.586, 13.706], [0.046, 1.932, 16.371], [7.013, 7.73, 19.287], [5.72, 6.928, 16.674], [3.798, 8.149, 15.1], [6.922, 4.326, 19.193], [8.643, 3.007, 14.941]]}, "structure_after_r2SCAN": {"cell_angstrom": [10.5, 10.5, 30.0], "elements": "O Si O O O O O O Si Si O O O Si O O O Si O O Si O O O Si Si O Si Si Si Si O O O O O O Si Si O Si O Si O O O O O Si Si O O O Si O O O Si O O Si O Si O O Si Si O O O O O Hf O O O Hf O O O O O O O O O Hf O Hf O O O O O O O Hf O O O O O Hf O Hf O O O Hf O Hf Hf Hf O O O Hf O Hf Hf O O O Hf Hf O Hf O Hf O O Hf O O O Hf O Hf Hf Hf O Hf O O O O O Ta O Ta O O O Mo Mo Ta Mo O O O O O Mo Ta O O O O O O O O O O", "tags": "110000110001111101010001101100011000100010010101110001001001010101101000212111222211222212122122111221111212222212121111211221222122111112122111111111111111111111111111111111", "positions_angstrom": [[6.788, 2.641, 13.379], [0.851, 1.048, 9.234], [7.84, 9.416, 5.596], [8.157, 5.403, 7.385], [1.144, 0.239, 5.842], [3.814, 4.537, 5.583], [7.316, 8.865, 9.983], [6.87, 0.954, 9.587], [5.002, 1.686, 6.118], [2.759, 5.348, 6.546], [5.724, 2.92, 5.372], [5.122, 0.375, 12.732], [4.945, 9.885, 10.209], [4.823, 9.582, 11.809], [6.848, 4.388, 11.418], [5.936, 8.438, 12.165], [7.448, 3.324, 8.894], [8.255, 5.172, 11.2], [1.737, 1.59, 7.965], [3.255, 9.178, 11.941], [8.158, 5.497, 5.758], [0.932, 2.723, 5.644], [3.029, 6.828, 5.964], [9.095, 4.984, 9.83], [10.117, 8.534, 11.713], [9.995, 9.21, 8.648], [10.039, 8.472, 10.091], [1.068, 2.241, 11.985], [6.322, 9.556, 6.162], [4.019, 7.942, 6.58], [8.679, 4.283, 8.435], [5.268, 5.687, 9.922], [7.853, 6.703, 11.393], [1.177, 5.092, 6.444], [6.14, 9.698, 7.78], [0.122, 8.522, 5.6], [2.296, 1.163, 12.178], [4.744, 5.787, 8.442], [5.435, 4.437, 5.827], [9.903, 0.354, 8.698], [5.334, 4.374, 10.879], [5.652, 0.36, 5.502], [0.051, 3.935, 6.222], [4.221, 4.618, 11.983], [9.838, 3.474, 7.617], [5.137, 3.011, 10.023], [8.956, 8.503, 7.636], [1.799, 10.434, 9.974], [2.051, 10.183, 11.561], [6.21, 2.305, 9.009], [4.578, 7.365, 8.016], [5.369, 8.294, 5.748], [9.338, 4.465, 5.268], [7.392, 8.238, 11.483], [8.583, 6.984, 5.357], [2.973, 9.179, 6.489], [0.528, 2.128, 10.427], [1.333, 9.26, 6.446], [5.412, 1.902, 7.663], [1.764, 3.676, 12.214], [9.041, 8.372, 6.014], [3.22, 9.341, 17.218], [1.845, 1.586, 6.345], [8.638, 8.94, 12.251], [5.596, 4.886, 7.389], [3.064, 4.21, 13.034], [6.311, 9.956, 9.349], [3.397, 1.702, 5.935], [3.758, 3.132, 14.003], [3.217, 5.222, 8.128], [0.969, 8.95, 8.003], [6.674, 5.241, 5.128], [7.019, 7.724, 24.288], [3.116, 2.156, 17.206], [10.975, 5.986, 24.662], [5.853, 9.435, 16.841], [2.052, 0.619, 16.718], [9.882, 2.484, 21.036], [2.917, 9.482, 24.709], [5.722, 9.473, 24.658], [3.236, 4.227, 22.885], [11.016, 4.238, 22.698], [8.506, 9.59, 17.471], [2.201, 7.716, 19.158], [2.918, 5.976, 24.703], [8.491, 0.728, 22.897], [7.017, 0.725, 24.285], [8.163, 9.478, 24.714], [0.814, 4.189, 20.535], [11.022, 0.729, 22.701], [4.656, 9.45, 21.066], [10.967, 2.489, 24.652], [3.241, 0.727, 22.894], [1.922, 5.932, 20.861], [5.772, 7.719, 22.7], [8.494, 7.732, 22.904], [3.272, 9.46, 19.409], [3.592, 6.539, 17.168], [8.418, 0.394, 15.161], [5.765, 4.224, 22.692], [2.911, 2.481, 24.704], [4.426, 0.738, 19.178], [5.789, 0.783, 20.632], [9.84, 9.399, 21.033], [3.399, 2.672, 19.087], [11.024, 7.743, 22.709], [5.916, 1.375, 15.544], [8.488, 4.233, 22.892], [4.356, 5.976, 23.175], [8.158, 2.478, 24.703], [9.606, 5.982, 23.188], [1.768, 4.23, 24.281], [3.338, 5.999, 19.288], [5.771, 0.72, 22.697], [1.89, 9.533, 20.917], [5.72, 5.969, 24.654], [6.01, 7.737, 20.548], [9.538, 0.652, 19.262], [0.832, 7.683, 20.641], [8.622, 5.902, 19.402], [5.716, 2.477, 24.65], [9.89, 5.971, 21.023], [7.136, 5.959, 20.851], [1.774, 7.732, 24.292], [1.768, 0.731, 24.286], [4.632, 6.053, 20.948], [4.357, 9.477, 23.18], [8.163, 5.975, 24.712], [9.601, 2.482, 23.178], [7.143, 9.756, 20.333], [10.973, 9.49, 24.672], [4.352, 2.478, 23.174], [4.614, 2.548, 21.018], [3.331, 0.495, 15.004], [7.127, 2.341, 20.652], [8.611, 2.556, 19.323], [1.167, 7.681, 15.041], [7.014, 4.226, 24.28], [0.659, 0.688, 20.534], [9.61, 9.482, 23.192], [3.242, 7.73, 22.896], [6.013, 4.232, 20.542], [1.875, 2.352, 20.473], [2.168, 4.354, 18.96], [8.246, 7.872, 15.086], [7.36, 1.518, 17.958], [10.651, 7.122, 12.346], [8.746, 9.239, 19.304], [9.076, 4.467, 12.419], [4.632, 1.436, 14.253], [10.075, 5.555, 14.688], [4.684, 4.271, 19.029], [9.974, 7.745, 19.109], [7.986, 3.775, 13.818], [7.702, 6.505, 15.917], [7.177, 0.23, 16.646], [4.42, 8.034, 16.649], [0.803, 10.267, 15.103], [10.457, 1.918, 13.111], [8.774, 6.045, 17.217], [9.911, 4.172, 19.092], [1.712, 0.283, 18.715], [0.849, 6.447, 13.976], [10.135, 1.117, 14.9], [4.736, 7.886, 19.009], [0.664, 9.65, 12.181], [7.149, 5.179, 14.597], [2.481, 5.521, 13.796], [0.401, 1.884, 16.389], [7.518, 7.67, 19.154], [6.164, 6.856, 16.655], [4.268, 8.039, 14.973], [7.427, 4.257, 19.043], [8.918, 3.039, 15.043]]}, "run_times": ["melt and quench of 2 cells with the learned potential PET-MAD, 64 runs (174 atoms): 3,138 to 5,772 s each on 4 vCPUs (AMD EPYC, Intel Xeon).", "r²SCAN relaxation, 128 runs (174 atoms): 139 to 947 s each on 16 vCPUs (AMD EPYC, Intel Xeon).", "HSE06 single point, 4 runs (174 atoms): 534 to 1,585 s each on 16 vCPUs (AMD EPYC, Intel Xeon)."]}